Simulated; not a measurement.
{"formula": "CsH", "space_group": "Fm-3m", "property": "Bader charges", "method": {"name": "r²SCAN+rVV10, with Bader's analysis of the density", "program": "our DFT code", "known_error": "In our tests on over 100 crystals, our DFT code's and VASP's mean charges of an element differed by 0.01 e in the median, and by about 0.3 e at most, in perchlorates, where our DFT code's match a calculation with all the electrons."}, "notes": ["A Bader charge is not an oxidation state: in a salt it's usually smaller, and in an alloy it also counts how the atoms share the space.", "Our own script averages the atoms' charges, and gives any maximum of the density on a bond between two like atoms of a non-metal or metalloid to those atoms.", "The remaining notes are on the crystal's structure and ground state.", "A real form can lie above another if it is made at high pressure or temperature. DFT can also misrank two forms, as r²SCAN puts rutile above anatase, and hcp Co above bcc.", "The gap in r²SCAN+rVV10 is typically 20 to 30% too narrow, by our tests."], "values": {"mean_charges_e": {"Cs": 0.76, "H": -0.76}, "mean_basin_volumes_Å3": {"Cs": 42.2, "H": 19.7}}, "structure": {"cell": {"a": 6.288}, "sites": [["Cs", "4a", 0, 0, 0], ["H", "4b", 0.5, 0.5, 0.5]], "relaxed_in": "r²SCAN+rVV10", "starting_structure": "a measured one from the Crystallography Open Database"}, "ground_state": {"method": "r²SCAN+rVV10", "program": "our DFT code", "energy_above_hull_meV_per_atom": 6, "magnetic_order": "none"}, "notes_on_the_results": {"notes": ["The remaining notes are on the crystal's structure and ground state.", "The crystal lies 6 meV per atom above another structure of this formula, one from the Materials Project in space group Pm-3m."]}, "run_times": {"this_property": ["Our DFT code, r²SCAN+rVV10 single point with Bader charges (2 atoms, 9×9×9 k-mesh): 4 s on 4 vCPUs (AMD EPYC)."]}}